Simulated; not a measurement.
{"step": "Ta(NH2)Cl2* → Ta(HCl)(NH)Cl*", "face": "ε-TaN(10-11)", "about": "Part of a network of reactions for the thermal atomic layer deposition of TaN on itself. The slab was cut from the crystal at rev-vdW-DF2's lattice (a = 5.210, c = 2.913 Å), and is 9.2 Å thick, with its lowest 58% of atoms held and N outermost. In rev-vdW-DF2 it had the lowest surface energy of 12 endings with the film's own formula, of 4 low-index faces that aren't polar, each in its smallest cell. In rev-vdW-DF2's tests of this slab with Cl, CO and an adatom, a finer k-mesh than the energies' moved an energy of adsorption by up to 0.02 eV (0.7%), a wider cell (where the site was the same) by 0.006 eV (0.3%), and more held layers by 0.03 eV (1.1%), where the percentages are of those energies' mean size. Vibrations are taken on a rigid slab, so by the reduced mass the stretch of a bond to one of its N, other than H's, can be a quarter or more too low. The film is taken to be this form of the crystal, though it may grow in another, or be amorphous.", "method": "Plane-wave PAW DFT in our DFT code. rev-vdW-DF2 made the structures and vibrations, from starts that learned potentials proposed, and r²SCAN+rVV10, optB88-vdW and RPBE are single points on those structures. optB88-vdW is close kin to rev-vdW-DF2, so their agreement shows little, and RPBE has no dispersion, so it binds large fragments too weakly. A star marks what is adsorbed. Each fragment is alone in its cell on a clean face, where a film that grows is crowded and rough. Energies are electronic, with no zero-point energy unless they say so. The slab is Ta48N48, with its lowest 56 atoms held, in a cell of 1.12 nm² by 27.5 Å, with a dipole correction. Its k-mesh is 2×2 shifted for structures and 3×3 shifted for energies, which are extrapolated from a Gaussian smearing of 0.2 eV. Each energy had a search for lower electronic states. rev-vdW-DF2's also tested for a magnet, and the other methods have spin only where it found one. Wavenumbers are with the slab held still, so by the reduced mass the stretch of a bond to one of its atoms is too low, by up to about half where that atom is much the lighter. Reactants and products are each at their lowest found, and apart, from runs that aren't among those timed here. Atoms count as bonded within 1.22 times the sum of their covalent radii plus 0.1 Å, and hollows of different stacking aren't told apart.", "search": "The learned potential PET-MAD began 36 scans and 80 guesses with the bonds half made, and refined the lowest, which it also tried at 24 other places. Another learned potential climbed from 32 copies of the lowest tops. DFT tried 3 of the lowest paths, and a lower one may exist. Moves between sites and conformers are taken to be faster than the step. One calculator jumped between all these structures, which is the likely cause of any warning on its trajectory's energy.", "known_errors": ["Against 15 barriers of small molecules on Ru, Rh, Ir and NiAl, derived from measurements (three are those of functionals that match molecular beams, one of them RPBE), the mean absolute error was 0.41 eV (46% of the mean size) in rev-vdW-DF2, 0.50 (55%) in r²SCAN+rVV10, 0.35 (39%) in optB88-vdW and 0.16 (18%) in RPBE. On average rev-vdW-DF2 put the 7 from the gas 0.56 eV (77%) too low, the 5 splittings on the surface 0.29 eV (31%) too low and the 3 recombinations 0.28 eV (22%) too high. In rev-vdW-DF2, 29 differences between them of over 0.2 eV (0.87 on average) were 58% off, and 86% had the right sign. So rev-vdW-DF2 missed our pass mark (0.2 eV and 25%, with differences under 50% off and 85% right in sign). RPBE met it. Trends between faces are barely tested. No measured case had a halogen, a precursor or a large ligand, or was on Mo or a silicide.", "In all 26 whole reactions that were checked against tabulated enthalpies (of metal halides, carbonyls and RuO₄), all four methods put the way from the gaseous precursor to the film too far uphill, by a mean 1.6 to 1.9 eV a molecule (47% to 57% of the mean size). Their spread doesn't show this error, and how it's shared among the steps is unknown.", "A random 162 steps were searched again on PET-MAD alone, about three times as hard and from another seed. In rev-vdW-DF2 its top was over 0.1 eV lower (about 14% of a typical barrier) in 24, and that much higher in 11. Only 10 of the lower ones were converged saddles that lead to the products, and those were at most 0.5 eV lower.", "As a test of the program alone, VASP made r²SCAN+rVV10 single points on the same structures for 1099 steps of smaller fragments without spin. Its barriers differed from our DFT code's by a mean 0.004 eV (0.6% of their mean size), and by at most 0.03."], "outcome": "The top is a saddle that was converged on DFT's forces, with a negative curvature along its mode. DFT relaxations from its two sides gave the structures before and after it. Those could stop at 0.05 eV/Å, so either may be a shelf and no true minimum.", "top_above_the_reactants_eV": {"r²SCAN+rVV10": 2.71, "optB88-vdW": 2.54, "RPBE": 2.65}, "reaction_energy_eV": {"rev-vdW-DF2": 1.64, "r²SCAN+rVV10": 1.74, "optB88-vdW": 1.61, "RPBE": 1.41, "range": "0.33 eV, 21% of their mean size (0.13 eV without RPBE)", "signs": "agree"}, "rates": {"about": "By transition-state theory, at kT/h over the highest in free energy of the top and the two sides, with no tunnelling, diffusion or count of equivalent paths. Where two fragments meet, a constant is per site, and is to be multiplied by both coverages. The adsorbate's atoms vibrate harmonically on a rigid slab, with imaginary modes and those under 50 cm⁻¹ raised to that, which understates the entropy of what is loosely bound.", "°C": [200, 300, 400], "forward": {"rev-vdW-DF2_zero_point_change_to_the_top_eV": -0.18, "rev-vdW-DF2_prefactor_over_the_top_at_300_°C_per_s": "3.6e+13", "log10_rate_constant_per_s": {"rev-vdW-DF2": [-11.1, -6.7, -3.6], "r²SCAN+rVV10": [-13.5, -8.7, -5.3], "optB88-vdW": [-11.6, -7.1, -4.0], "RPBE": [-12.8, -8.1, -4.8], "range": [2.4, 2.0, 1.7], "range_without_RPBE": [2.4, 2.0, 1.7]}}, "backward": {"rev-vdW-DF2_zero_point_change_to_the_top_eV": -0.04, "rev-vdW-DF2_prefactor_over_the_top_at_300_°C_per_s": "2.9e+12", "log10_rate_constant_per_s": {"rev-vdW-DF2": [3.7, 5.3, 6.4], "r²SCAN+rVV10": [2.4, 4.2, 5.4], "optB88-vdW": [2.9, 4.6, 5.8], "RPBE": [-0.4, 1.9, 3.5], "range": [4.1, 3.4, 2.9], "range_without_RPBE": [1.3, 1.1, 1.0]}}}, "in_rev-vdW-DF2": {"apart": {"Ta(NH2)Cl2*": "Ta to 2 N and 4 Ta; Cl to 1 Ta; N to 1 Ta", "Ta(HCl)(NH)Cl*": "Ta to 1 N and 4 Ta; N to 2 Ta"}, "along_the_path": {"before": {"eV_against_the_top_on_the_structures_mesh": -2.21, "parting_N4–H5_Å": 1.04, "forming_Cl3–H5_Å": 3.11, "bonded": "Ta to 2 N and 4 Ta; Cl to 1 Ta; N to 2 Ta"}, "top": {"eV_against_the_top_on_the_structures_mesh": 0.0, "parting_N4–H5_Å": 2.39, "forming_Cl3–H5_Å": 1.31, "bonded": "Ta to 2 N and 4 Ta; Cl to 1 Ta; N to 2 Ta"}, "after": {"eV_against_the_top_on_the_structures_mesh": -0.55, "parting_N4–H5_Å": 5.15, "forming_Cl3–H5_Å": 1.35, "bonded": "Ta to 2 N and 4 Ta; Cl to 1 Ta; N to 2 Ta"}}, "at_the_top": {"bonds_to_the_slab_Å": {"Ta1–N(s)": [2.01, 2.06], "Ta1–Ta(s)": [2.76, 2.95, 3.11, 3.35], "Cl2–Ta(s)": [2.8], "N4–Ta(s)": [2.15, 2.2]}, "own_bonds_Å": {"Ta1–Cl3": 2.73, "Ta1–N4": 2.23, "Cl3–H5": 1.31, "N4–H6": 1.04}, "bader_charge_e": -0.21, "bader_charges_e": {"Ta1": 1.56, "Cl2": -0.67, "Cl3": -0.31, "N4": -1.41, "H5": 0.33, "H6": 0.3}, "work_function_eV": {"clean": 4.28, "with_it": 3.78}, "d_band_centre_of_the_bonded_atoms_when_clean_eV": 0.92, "largest_move_of_a_slab_atom_Å": 0.22, "wavenumbers_cm-1": "94i 51 54 76 102 138 146 165 180 260 298 350 437 491 657 857 2583 3139", "structure_Å": "Ta1 0.00 0.00 0.98; Cl2 1.11 2.07 1.81; Cl3 -1.08 -0.19 3.48; N4 -1.90 1.13 0.64; H5 -1.74 0.84 3.01; H6 -2.67 0.51 0.95; Ta(s) -1.58 0.11 -1.28; Ta(s) 0.44 2.80 -0.81; Ta(s) 0.43 -2.50 -0.83; N(s) 0.49 0.75 -0.87; Ta(s) 2.56 0.07 -0.49; N(s) -1.12 -1.49 0.22; Ta(s) -2.76 2.75 -0.48"}}, "run_times": ["a search for a fragment's poses with the learned potential PET-MAD (102 atoms): 452 s on 16 vCPUs (AMD EPYC).", "a search for a step's saddles with the learned potential PET-MAD (102 atoms): 2,404 s on 16 vCPUs (AMD EPYC).", "rev-vdW-DF2 search for a saddle and its ends in our DFT code, with the learned potential PET-MAD choosing the steps, 2 runs (102 atoms): 1,230 to 2,385 s each on 16 vCPUs (AMD EPYC, Intel Xeon).", "rev-vdW-DF2 relaxation of a slab in our DFT code (96 atoms): 72 s on 16 vCPUs (AMD EPYC).", "rev-vdW-DF2 single point on a slab in our DFT code, with a search for lower electronic states, 3 runs (96 to 102 atoms): 88 to 2,333 s each on 16 vCPUs (AMD EPYC, Intel Xeon).", "r²SCAN+rVV10 single point on a slab in our DFT code, with a search for lower electronic states, 2 runs (96 to 102 atoms): 280 to 430 s each on 16 vCPUs (AMD EPYC).", "optB88-vdW single point on a slab in our DFT code, with a search for lower electronic states, 2 runs (96 to 102 atoms): 127 to 380 s each on 16 vCPUs (Intel Xeon).", "RPBE single point on a slab in our DFT code, with a search for lower electronic states, 2 runs (96 to 102 atoms): 103 to 130 s each on 16 vCPUs (Intel Xeon).", "searches for saddles and their ends with a learned potential, and not DFT (102 atoms): 90 s on one shared H100.", "rev-vdW-DF2 force constants of an adsorbate by finite differences in our DFT code (102 atoms): 912 s on 16 vCPUs (AMD EPYC)."]}